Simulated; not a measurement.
{"formula": "ZrCu4Au", "space_group": "F-43m", "property": "relaxed structure and formation energy", "method": {"name": "r²SCAN", "program": "our DFT code", "known_error": "On alloys and other crystals with few anions or none in our tests, it missed measured formation enthalpies by 0.05 eV per atom and volumes by 1.5% on average. Its competing phases and elements may have used any of our builds. Put on one zero, their energies agreed within 0.13 meV per atom in nine of ten, but about one magnetic run in fifty ended in another state."}, "notes": ["A learned potential took the relaxation's first steps, and DFT finished it. No distortion of lower symmetry was looked for, except any that an order of spins or orbitals brings, so the crystal may be unstable against one.", "The values with spin–orbit coupling rest on a further run, with no atom moved. All the others leave it out. In our tests on six compounds, our DFT code and VASP differed by 0.01 eV per atom on average in the coupling's effect on the formation energy.", "The hull is built from a list of measured and predicted phases of these elements, in the same method. Most of those were relaxed by a learned potential and then loosely by DFT, which in a few left the potential's cell as it was.", "In our tests the cohesive energies of 22 transition metals missed by 0.4 eV per atom on average, and a compound carries its elements' errors in proportion.", "The states at the Fermi level are averaged over about 0.1 eV.", "The formation energy is relative to ω-Zr (lower in r²SCAN than its usual form), fcc Cu and fcc Au.", "Our list of phases has no other structure of this formula, so none was compared."], "values": {"formation_energy_eV_per_atom": -0.29, "energy_above_hull_meV_per_atom": 0, "cohesive_energy_eV_per_atom": 4.4, "band_gap_eV": 0.0, "states_at_fermi_level_per_eV_per_atom": 0.62, "unenhanced_sommerfeld_coefficient_mJ_per_K2_per_mol_of_atoms": 1.46, "density_g_per_cm3": 10.87, "volume_Å3_per_atom": 13.8, "magnetic_order": "none", "formation_energy_with_spin_orbit_eV_per_atom": -0.3, "band_gap_with_spin_orbit_eV": 0.0, "states_at_fermi_level_with_spin_orbit_per_eV_per_atom": 0.62, "dimensions_of_bonding": 3, "is_polar": false, "nearest_neighbours_Å": {"Cu–Cu": 2.44, "Cu–Au": 2.87, "Zr–Cu": 2.87}, "neighbours": {"Zr": "12 Cu at 2.87 Å and 4 Au at 3.00 Å", "Cu": "6 Cu (3 at 2.44 and 3 at 2.45 Å), 3 Au at 2.87 Å and 3 Zr at 2.87 Å [icosahedron]", "Au": "12 Cu at 2.87 Å and 4 Zr at 3.00 Å"}, "lowest_mixture_of_other_formulas": [{"formula": "Zr14Cu51", "space_group": "P-6", "share_of_atoms": 0.387, "formation_energy_eV_per_atom": -0.176, "structure_is_from": "the Materials Project"}, {"formula": "Cu", "share_of_atoms": 0.363}, {"formula": "ZrAu2", "space_group": "I4/mmm", "share_of_atoms": 0.25, "formation_energy_eV_per_atom": -0.637, "structure_is_from": "the Materials Project"}], "energy_above_that_mixture_meV_per_atom": -62}, "structure": {"cell": {"a": 6.919}, "sites": [["Zr", "4a", 0, 0, 0], ["Cu", "16e", 0.6246, 0.6246, 0.6246], ["Au", "4c", 0.25, 0.25, 0.25]], "relaxed_in": "r²SCAN", "before_relaxation": {"source": "a calculated one from the Alexandria database", "space_group": "F-43m", "cell": {"a": 6.999}, "sites": [["Zr", "4a", 0, 0, 0], ["Cu", "16e", 0.6247, 0.6247, 0.6247], ["Au", "4c", 0.25, 0.25, 0.25]]}}, "notes_on_the_results": {"notes": ["The relaxed crystal is itself among the listed phases, one built by analogy with a form of ZrCu₄Ag.", "No lower state came from starting with parallel or opposed spins."]}, "run_times": {"relaxation_and_ground_state": ["The learned potential PET-MAD, first guess at the structure, which DFT may not use (6 atoms): 9 s on 4 vCPUs (AMD EPYC).", "Our DFT code, r²SCAN single point, 10 runs: from 6 s (6 atoms, 7×7×7 k-mesh, light settings) to 30 s (12 atoms, 256 k-points, spin-polarised, light settings) on 4 vCPUs (AMD EPYC), summing to 2.0 min.", "Our DFT code, r²SCAN relaxation (6 atoms, 8×8×8 k-mesh, 5 steps): 11 s on 4 vCPUs (AMD EPYC).", "Our DFT code, r²SCAN single point with band energies (6 atoms, 8×8×8 k-mesh, bands at 108 k-points): 14 s on 4 vCPUs (AMD EPYC).", "Our DFT code, r²SCAN single point with density of states (6 atoms, 6×6×6 k-mesh, 12×12×12 k-mesh for the density of states): 12 s on 4 vCPUs (AMD EPYC).", "Our DFT code, r²SCAN+SOC single point with density of states (6 atoms, 6×6×6 k-mesh, 12×12×12 k-mesh for the density of states): 10 s on 16 vCPUs (AMD EPYC).", "Together these used 14 vCPU-minutes."]}}